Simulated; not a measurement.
{"formula": "C6H6Br2", "space_group": "P3_221", "property": "band gap", "method": {"name": "HSE06, without phonons or spin–orbit coupling, but for the values that name the coupling", "program": "dft", "known_error": ""}, "notes": ["HSE06's band edges were sought on its k-mesh, at points where the ground state's bands lie at or near their edges, and where its own levels pointed to a narrower gap. So a place that symmetry doesn't fix is usually taken from those bands, and is only rough.", "Coordinates of k are in the reciprocal axes of the conventional cell."], "values": {"band_gap_eV": 2.96, "gap_type": "indirect", "valence_top_at": "M", "conduction_bottom_at": "L", "least_direct_gap_eV": 3.02, "least_direct_gap_at": "near k = (0, 0, 0.4)", "band_gap_with_spin_orbit_eV": 2.94}, "structure": {"cell": {"a": 8.515, "c": 8.484}, "sites": [["C", "3a", 0.1195, 0, "2/3"], ["C", "3a", 0.4472, 0, "2/3"], ["C", "6c", 0.1217, 0.8414, 0.6334], ["C", "6c", 0.159, 0.4446, 0.2987], ["H", "3a", -0.0078, 0, "2/3"], ["H", "3a", 0.5745, 0, "2/3"], ["H", "6c", -0.004, 0.7172, 0.609], ["H", "6c", 0.2835, 0.5703, 0.2745], ["Br", "6c", 0.0453, 0.3904, 0.9669]], "relaxed_in": "r²SCAN+rVV10", "starting_structure": "a measured one from the Crystallography Open Database"}, "ground_state": {"method": "r²SCAN+rVV10", "program": "dft", "energy_above_hull_meV_per_atom": 150, "band_gap_eV": 2.18, "magnetic_order": "none"}, "notes_on_the_results": {"notes": ["The gap with spin–orbit coupling is HSE06's, less the 0.02 eV that the coupling takes from the gap in r²SCAN on this structure.", "The remaining notes are on the crystal's structure and ground state.", "Its volume ends 7% smaller than in the measured structure from which it began. The calculation leaves out thermal and zero-point expansion."]}, "run_times": {"this_property": ["HSE06 single point with band energies (42 atoms, 18 k-points, bands at 3 k-points): 30 s on 16 vCPUs (AMD EPYC).", "r²SCAN single point (42 atoms, 18 k-points): 22 s on 4 vCPUs (Intel Xeon).", "r²SCAN single point (42 atoms, 5×5×5 k-mesh): 21 s on 16 vCPUs (Intel Xeon).", "r²SCAN single point with band energies, 3 runs (42 atoms, 18 k-points): from 11 s (bands at 15 k-points) to 28 s (bands at 50 k-points) on 16 vCPUs (Intel Xeon), summing to 58 s.", "r²SCAN+SOC single point with band energies (42 atoms, 18 k-points, with a search for the band edges over many further k-points): 2.1 min on 16 vCPUs (Intel Xeon).", "Together these used 65 vCPU-minutes.", "Of these, the runs added for a study of the band edges with spin–orbit coupling (methods run: r²SCAN, r²SCAN+SOC) used 57 vCPU-minutes.", "A calculation may also rest on runs that weren't added for it."]}}